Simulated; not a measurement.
{"formula": "CrSn2V3(PO4)6", "space_group": "P1", "property": "Mössbauer parameters", "of": {"nucleus": "119Sn"}, "method": {"name": "r²SCAN", "program": "dft", "known_error": "In our tests its isomer shifts missed 27 measured ones by 0.12 mm/s on average, and its splittings were typically a quarter off, and too large for tin(II)."}, "notes": ["The parameters are for atoms at rest. Velocities are for the γ ray of 23.87 keV. They are calculated without the U, on the structure and in the magnetic order that r²SCAN+U gave. The splitting has the sign of eQVzz, for the excited level's tabulated quadrupole moment Q of −132 mb (Stone, IAEA, INDC(NDS)-0833, 2021). A site's number counts its element's sites in the structure's order.", "The hyperfine field rests on the calculated magnetic order, leaves out its orbital and dipolar parts, and isn't given as a value. At Sb in Pd₂MnSb it was 15% too large (Phys. Rev. C 13, OSTI 7362589).", "The isomer shift is against CaSnO₃ or SnO₂, from the density at the nucleus by a straight line that is fitted to the measured shifts of 27 sites. How well it ranks similar crystals hasn't been tested.", "Spin–orbit coupling is left out, which can move the gradients at and beside Sn. In our tests it moved some heavy elements' by next to nothing, and Bi's in Bi₂Se₃ by over half.", "The gradients are those of the magnetic state, whose order, uneven filling of the orbitals or slight distortion can give a site a gradient or an asymmetry that the structure's symmetry forbids.", "The remaining notes are on the crystal's structure and ground state.", "In our tests on oxides, the gap in r²SCAN with a U missed measured ones by 0.5 eV on average, and was about as often too wide as too narrow.", "r²SCAN+U can choose the wrong magnetic order, or give one to a crystal that really has none.", "With a U, an order of the d orbitals can distort a crystal far more than it really does."], "caution": "The crystal's structure or ground state is in some doubt; see the notes after the results.", "structure": {"cell": {"a": 8.318, "b": 8.329, "c": 8.984, "alpha": 62.65, "beta": 62.52, "gamma": 60.16}, "sites": [["Cr", "1a", 0, 0, 0], ["Sn", "1a", 0.3596, 0.3649, 0.9131], ["Sn", "1a", 0.8699, 0.8585, 0.4042], ["V", "1a", 0.1994, 0.202, 0.4017], ["V", "1a", 0.498, 0.4999, 0.5044], ["V", "1a", 0.7019, 0.6998, 0.9019], ["P", "1a", 0.0994, 0.8125, 0.7128], ["P", "1a", 0.3113, 0.5976, 0.2074], ["P", "1a", 0.3767, 0.1002, 0.7107], ["P", "1a", 0.5942, 0.8862, 0.2092], ["P", "1a", 0.8117, 0.3766, 0.7126], ["P", "1a", 0.8846, 0.3103, 0.2117], ["O", "1a", 0.0729, 0.2352, 0.2545], ["O", "1a", 0.1222, 0.82, 0.8686], ["O", "1a", 0.1447, 0.8007, 0.1802], ["O", "1a", 0.1475, 0.967, 0.5416], ["O", "1a", 0.1897, 0.1218, 0.8646], ["O", "1a", 0.2408, 0.4443, 0.239], ["O", "1a", 0.2573, 0.6121, 0.6857], ["O", "1a", 0.3366, 0.5644, 0.3806], ["O", "1a", 0.3386, 0.155, 0.5369], ["O", "1a", 0.443, 0.0783, 0.2418], ["O", "1a", 0.4432, 0.2594, 0.6844], ["O", "1a", 0.4927, 0.592, 0.0521], ["O", "1a", 0.5361, 0.904, 0.7365], ["O", "1a", 0.5597, 0.7201, 0.3813], ["O", "1a", 0.5873, 0.869, 0.0521], ["O", "1a", 0.6098, 0.4448, 0.6888], ["O", "1a", 0.7149, 0.3417, 0.3825], ["O", "1a", 0.7981, 0.8755, 0.1825], ["O", "1a", 0.8152, 0.5317, 0.7538], ["O", "1a", 0.8255, 0.1867, 0.8627], ["O", "1a", 0.8749, 0.4888, 0.0562], ["O", "1a", 0.8763, 0.1431, 0.185], ["O", "1a", 0.9003, 0.8174, 0.7473], ["O", "1a", 0.9645, 0.3566, 0.5356]], "relaxed_in": "r²SCAN+U (U = 1 eV on Cr and 1 eV on V)", "starting_structure": "a calculated one from the Materials Project"}, "values": {"sites": {"Sn1": {"isomer_shift_mm_per_s": 4.08, "quadrupole_splitting_mm_per_s": 1.63, "Vzz_1e21_V_per_m2": -19.6, "asymmetry": 0.05, "Vzz_axis": "at 39° to its shortest bond (to O)", "contact_hyperfine_field_T": null}, "Sn2": {"isomer_shift_mm_per_s": 3.97, "quadrupole_splitting_mm_per_s": 1.67, "Vzz_1e21_V_per_m2": -20.2, "asymmetry": 0.1, "Vzz_axis": "at 39° to its shortest bond (to O)", "contact_hyperfine_field_T": null}}, "mean_isomer_shift_mm_per_s": 4.02}, "ground_state": {"method": "r²SCAN+U", "program": "dft", "energy_above_hull_meV_per_atom": 54, "magnetic_order": "ferromagnetic", "kind_of_order_is_decided_in_this_method": false}, "notes_on_the_results": {"notes": ["At Sn1 the calculation gives a contact hyperfine field of −2.8 T, counted as positive along the crystal's net spin moment.", "At Sn2 the calculation gives a contact hyperfine field of −0.3 T, counted as positive along the crystal's net spin moment.", "By Löwdin's projections, Sn1's valence shell holds 1.88 s and 1.02 p electrons, of which the p orbital along the axis of Vzz holds 0.47 electrons, and the two across it 0.27 each on average; Sn2's valence shell holds 1.87 s and 1.03 p electrons, of which the p orbital along the axis of Vzz holds 0.49 electrons, and the two across it 0.27 each on average. These counts move charge from anions to cations, so they compare only between sites with like neighbours, and to about 0.03 electron. In our tests such counts followed large changes of a gradient, but not always those of about 10%. In a few test crystals an s electron was worth about +3.6 mm/s of shift, and a p electron −0.4.", "The remaining notes are on the crystal's structure and ground state.", "The crystal's relaxation began in space group R3 with 36 atoms in the primitive cell, and didn't keep that symmetry.", "The magnetic order is undecided, since the lowest states are too close to rank with confidence.", "The electrons with a U may settle in several states, and this is the lowest that a search found in this cell."]}, "run_times": {"this_property": ["r²SCAN single point, 3 runs (36 atoms, spin-polarised): from 71 s (3×3×3 k-mesh) to 5.5 min (100 k-points) on 16 vCPUs (AMD EPYC), summing to 10 min.", "r²SCAN single point with electric field gradients (36 atoms, 100 k-points, spin-polarised): 5.2 min on 16 vCPUs (AMD EPYC).", "Together these used 4.1 vCPU-hours."]}}